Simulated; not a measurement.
{"formula": "YV2Si2", "space_group": "I4/mmm", "property": "orbital make-up of the electronic states", "method": {"name": "r²SCAN, with Löwdin's projections of the states", "program": "our DFT code", "known_error": "In our tests on 61 crystals, our DFT code and VASP agreed within 0.05 eV on a centre and 1 point on a share nine times in ten, but another choice of orbitals often changes a share by 10 to 60% of itself, and typically moves a centre by 0.1 eV, or by 0.3 for an early metal's d and 0.7 for a metal's p."}, "notes": ["Our DFT code projects the states on free atoms' orbitals, made orthogonal by Löwdin's method, and our own script averages over energy, so counts and shares are approximate.", "A shell's centre is the mean energy of the middle 80% of its filled states, over all its element's atoms, and its marks are the means around their 10% and 90% points. Its count includes its share of the bonds, so a formally empty shell has one too.", "Energies are from the Fermi level, and states are counted down to −17 eV. A shell may have gaps between its marks, so its centre is a mean and needn't be a level. Weight in a distant band can pull a mark far out, and the centre too.", "Densities of states are of both spins, and are converged to about 5%, except beside narrow peaks and in dips. Those at the Fermi level are averaged over about 0.1 eV, so beside a steep edge they take in its tail.", "The rest of the states lies in shells that aren't named, such as most elements' outer s, or in no orbital, as between the atoms. Most metals' empty p shells aren't projected on, so their neighbours' counts and shares take in part of that weight.", "The d shell of Y is wide enough to take in part of the neighbours' states, so its weight in the filled states and at the Fermi level can be too high."], "caution": "The crystal's structure or ground state is in some doubt; see the notes after the results.", "values": {"filled_shells": {"Y 4d": {"electrons_per_atom": 2.2, "centre_eV": -2.67, "lower_mark_eV": -7.8, "upper_mark_eV": -0.6}, "V 3d": {"electrons_per_atom": 4.0, "centre_eV": -1.55, "lower_mark_eV": -3.8, "upper_mark_eV": -0.5}, "Si 3p": {"electrons_per_atom": 3.1, "centre_eV": -3.07, "lower_mark_eV": -5.6, "upper_mark_eV": -1.3}}, "states_at_the_fermi_level_per_eV_per_atom": 0.38, "mean_states_per_eV_per_atom_in_ranges_from_the_fermi_level": {"−1.5 to 0 eV": 0.83, "−0.3 to 0 eV": 0.31, "0 to 0.3 eV": 0.49, "0 to 1.5 eV": 0.75}, "shares_at_the_fermi_level_percent": {"V 3d": 65, "Y 4d": 22, "Si 3p": 7, "the rest": 6}, "states_at_the_fermi_level_per_eV_per_atom_of_its_element": {"Y 4d": 0.41, "V 3d": 0.62, "Si 3p": 0.062}}, "structure": {"cell": {"a": 3.858, "c": 11.189}, "sites": [["Y", "2a", 0, 0, 0], ["V", "4d", 0, 0.5, 0.25], ["Si", "4e", 0, 0, 0.3917]], "relaxed_in": "r²SCAN", "starting_structure": "a calculated one from the Alexandria database"}, "ground_state": {"method": "r²SCAN", "program": "our DFT code", "energy_above_hull_meV_per_atom": 37, "magnetic_order": "antiferromagnetic"}, "notes_on_the_results": {"notes": ["Within 1.5 eV of the Fermi level the density of states, per eV and atom and averaged over about 0.1 eV, is highest (1.61) at the upper end of that range. Within 1.5 eV of the Fermi level it is lowest (0.29) at −0.20 eV.", "The remaining notes are on the crystal's structure and ground state.", "Only some starts reach its moments, and DFT often gives such a metal moments that the real one lacks, so this one's may not be real."]}, "run_times": {"this_property": ["Our DFT code, r²SCAN single point with density of states (5 atoms, 10×10×10 k-mesh, 18×18×18 k-mesh for the density of states, spin-polarised): 43 s on 16 vCPUs (AMD EPYC)."]}}